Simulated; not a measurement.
{"property": "capture of carriers at a defect's level", "host": "wurtzite ZnO", "formula": "ZnO", "space_group": "P6_3mc", "defect": "Ag on a site of Zn next to Li on a site of Zn", "symbol": "Ag_Zn–Li_Zn", "level": "(-1/-2)", "series": ["Capture at the levels of Ag_Zn–Li_Zn in wurtzite ZnO", "Capture at the (-1/-2) level of Ag_Zn in wurtzite ZnO, alone and with a neighbouring defect", "Capture at the (-1/-2) level of Li_Zn in wurtzite ZnO, alone and with a neighbouring defect"], "method": "Every value is calculated by DFT, and not measured, in our plane-wave PAW DFT code. Each is under its method's name: the screened hybrid HSE06; DD-r²SCAN, which is r²SCAN with a share of 1/ε∞ = 0.229 of unscreened exact exchange; the middle-range hybrid HISS; or plain r²SCAN, whose gap is too narrow. The cell has 140 sites, on r²SCAN's lattice, with one mean-value k-point and smooth cutoffs centred on 510 eV (HSE06 and HISS) and 540 eV (DD-r²SCAN and r²SCAN). Each charge's start came from a search of many sites, shapes and spins in r²SCAN and HSE06, on an earlier build. HSE06 relaxed those starts. To find two states that a downhill path joins, one charge's structure is then given the other charge and relaxed. Each method relaxed both states at those spins, and followed each along the line through the minima, with closed shells kept unpolarised. Lower electronic states were searched for at both minima's structures, and not at the other points. The points take a looser SCF tolerance than the default, which moved a test's energy by under 0.2 meV. Where the carrier leaves its orbital on the defect, the difference of the two curves is extended as a straight line. Levels have Kumagai and Oba's correction (Phys. Rev. B 89, 195205), and count from that method's own band edges. The ions beyond the cell are added, as a second vibration that a point charge displaces, to the relaxation energies, Huang–Rhys factors, light, barriers and cross-sections. Cross-sections follow Alkauskas, Yan and Van de Walle (Phys. Rev. B 90, 075202), on each method's anharmonic curves. All take HSE06's electron–phonon coupling with the bands within 26 meV of the edge, uncorrected for the cell's charge, and a point charge's Sommerfeld factor at HSE06's harmonic mean mass. That analysis is by our own code. There is no spin–orbit coupling, dispersion term, vibrational entropy or narrowing of the gap by vibrations.", "lab_check": {"result": "This kind missed most of the marks that were set before it was compared with measurements. Only its levels passed. The figures are HSE06's, mostly for Si, Ge and GaN, and no gate oxide or silicon nitride was checked.", "levels": "Passed in HSE06 and DD-r²SCAN, and missed in the other two. 55 of 57 were found, and missed by 0.13 eV on average (10% of the gap), and by up to 0.67. DD-r²SCAN's missed by 0.13, HISS's by 0.18 and r²SCAN's by 0.28. Differences within a host missed by 0.14 eV, which is 90% of their mean size, though those over 0.2 eV had the right sign in 93% of pairs. The only three in oxides (Ga₂O₃ and ZnO) were all about 0.4 eV too shallow (34 to 71% of their depth). HSE06's gaps of GaN and AlN are 8% too narrow, and the other hybrids' 5 to 16% too wide. Oxides' gaps may be further off.", "relaxation_energies": "Missed. 20 were too large by 0.17 eV on average (53% of the measured mean), as an offset and not a factor, and the other hybrids' were larger still. In GaN about 0.07 eV of that comes from how the measured ones are defined. Changes within a host were good to 28%, and those over 0.1 eV had the right sign in 96% of pairs. Ten phonon energies were 37% too low, largely as they leave out the ions beyond the cell.", "light": "Missed. All 16 energies were too low, by 0.45 eV on average (17%; DD-r²SCAN's missed by 12% and HISS's by 11%) and by up to 1.3 in ZnO, though changes over 0.2 eV within a host all had the right sign. Ten widths in GaN were within 11% on average, but their order was unreliable.", "cross_sections": "Missed badly. 30 of 44 got a value. The 16 that release under three times their relaxation energy were off by a median factor of 10, and by up to 10⁵. The other 14 were off by a median factor of about 6,000, and by up to 10¹⁰ or more, nearly all too low, as were all 7 at attractive centres.", "barriers": "Missed. The cross-sections' own had a value for only 11, which missed by 0.02 eV on average, or as much as their size. Of the 16 classical barriers on the curves, 8 were under 0.1 eV, and the rest were 0.12 to 2.3 eV. So a high barrier or a small cross-section here doesn't show that the real capture is slow."}, "known_error": "A random sample, of 69 levels of 25 defects, was repeated in HSE06 in a cell about twice as large, at one k-point. In gaps over 2 eV the levels moved by 0.3% of the gap on average, the relaxation energies by 1.5% of their mean and the barriers by 5% of theirs. In narrower gaps those were 1.3%, 7% and 27%, the last mostly in a few cases. Cross-sections typically moved under twofold, but at worst by over 10⁵ (in Ge). By the later, fuller set of those repeats, about one in nine distances between the minima, and one in seven Huang–Rhys factors, moved by 10% or more. Searching 26 crossings in all coordinates changed their barriers by about 20% of their mean, and lowered 5 by over 0.1 eV. In a small cell, VASP's HSE06 repeated 172 sums of the two relaxation energies to 0.3% of their mean in the wider gaps, and to 0.5% in the narrower. In one more it ended in another electronic state, and was 55% higher. A barrier that rests on an extended curve is rough. Searching 61 defects again, with three times the random moves, found a lower state at 7 of their 183 stable charges (4%).", "definitions": "Q is the mass-weighted distance along the straight line from the higher charge's minimum (x = 0) to the lower's (x = 1). A charge's relaxation energy is its energy at the other's structure above its own minimum. Its phonon energy is from the cell's curvature along Q about that minimum, and its Huang–Rhys factor counts the phonons in its relaxation. A barrier on the curves is the least classical energy at which the two states meet, with the carrier at its band's edge. Tunnelling or a crossing off the line can make a real activation energy far lower, and a repulsive centre's field adds to it. Marcus's is (released − λ)²/4λ, for the mean relaxation energy λ, where the two are within twofold. A capture is inverted if it releases more than the final charge's relaxation energy. Light's energies are vertical ones, between the level and that band's edge. They're given where they lie in the gap and both charges keep the carrier on the defect, and don't show that it glows. A width is at half height, for a Gaussian. It takes one vibration along the line for all those in the cell, and so is narrower than they would give wherever soft and stiff ones both take part. A cross-section is for direct capture by many phonons alone, into one final structure, and is the coefficient over √(3kT/m), with the density-of-states mass. It leaves out capture through excited or hydrogen-like states, other vibrations, Auger capture and light, so a real one can be far larger. The carrier is taken to be in its band, though many oxides trap holes by themselves. A host's atom between the sites, with an empty site beside it, has sometimes just swung aside by about 1 Å, with its bonds whole. A small v is a vacancy.", "notes_with_values_in_HSE06_unless_they_name_another_method": ["Some of these results are doubtful; see the notes after them."], "band_gap_eV": {"HSE06": 2.54, "DD-r²SCAN": 3.35, "HISS": 3.46, "r²SCAN": 1.26}, "level_above_valence_band_eV": {"HSE06": 1.75, "DD-r²SCAN": 2.14, "HISS": 2.16, "r²SCAN": 1.06}, "distance_between_the_minima_u½Å": {"HSE06": 3.34, "DD-r²SCAN": 3.18, "HISS": 2.78, "r²SCAN": 4.0}, "longest_move_of_an_atom_Å": {"HSE06": 0.37, "DD-r²SCAN": 0.36, "HISS": 0.34, "r²SCAN": 0.28}, "part_of_each_relaxation_energy_from_ions_beyond_the_cell_eV": 0.21, "states": [{"charge": -1, "net_spin_μB": 1, "structure_in_HSE06": "One Ag lies on a 4-fold site of Zn, with 4 O at 2.06 to 2.22 Å. One Li lies on a 4-fold site of Zn, with 4 O at 1.96 to 2.02 Å. Those two atoms are 3.18 Å apart.", "relaxation_is_a_rough_one_from_an_extended_curve_in": "r²SCAN", "relaxation_energy_eV": {"HSE06": 0.81, "DD-r²SCAN": 0.84, "HISS": 0.91, "r²SCAN": 0.59}, "phonon_energy_meV": {"HSE06": 23, "DD-r²SCAN": 25, "HISS": 30, "r²SCAN": 16}, "Huang_Rhys_factor": {"HSE06": 29.0, "DD-r²SCAN": 29.0, "HISS": 26.0, "r²SCAN": 26.0}}, {"charge": -2, "net_spin_μB": 0, "structure_in_HSE06": "One Ag lies on a 4-fold site of Zn, with 4 O at 2.23 to 2.34 Å. One Li lies on a 4-fold site of Zn, with 4 O at 1.89 to 1.99 Å. Those two atoms are 3.05 Å apart.", "relaxation_energy_eV": {"HSE06": 0.85, "DD-r²SCAN": 0.88, "HISS": 0.96, "r²SCAN": 0.66}, "phonon_energy_meV": {"HSE06": 21, "DD-r²SCAN": 22, "HISS": 27, "r²SCAN": 16}, "Huang_Rhys_factor": {"HSE06": 33.0, "DD-r²SCAN": 33.0, "HISS": 31.0, "r²SCAN": 31.0}}], "electron_capture": {"reaction": "Ag_Zn–Li_Zn(-1) + e⁻ → Ag_Zn–Li_Zn(-2)", "centre": "repulsive", "energy_released_eV": {"HSE06": 0.8, "DD-r²SCAN": 1.21, "HISS": 1.31, "r²SCAN": 0.2}, "barrier_on_the_curves_eV": {"HSE06": 0.0, "DD-r²SCAN": 0.03, "HISS": 0.03, "r²SCAN": 0.09}, "Marcus's_barrier_eV": {"HSE06": 0.0, "DD-r²SCAN": 0.04, "HISS": 0.04, "r²SCAN": 0.07}, "emitted_light_eV": {"DD-r²SCAN": 0.33, "HISS": 0.35}, "absorbed_light_that_frees_the_carrier_eV": {"HSE06": 1.61, "DD-r²SCAN": 2.06, "HISS": 2.21}, "direct_multiphonon_cross_section_at_300_K_cm²": {"HSE06": 4.8e-17, "DD-r²SCAN": 2.1e-17, "HISS": 1.5e-17}, "its_range_among_the_hybrids_in_decades": 0.5, "in_HSE06": {"coupling_eV_per_u½Å": 0.015, "coupling_taken_at": "Ag_Zn–Li_Zn(-2)", "Sommerfeld_factor_at_300_K": 0.017, "coefficient_at_300_K_cm³_per_s": 1.1e-09, "cross_section_cm²": {"150 K": 1.8e-17, "450 K": 6.7e-17}, "its_activation_energy_near_300_K_eV": 0.03}}, "hole_capture": {"reaction": "Ag_Zn–Li_Zn(-2) + h⁺ → Ag_Zn–Li_Zn(-1)", "centre": "attractive", "energy_released_eV": {"HSE06": 1.75, "DD-r²SCAN": 2.14, "HISS": 2.16, "r²SCAN": 1.06}, "barrier_rests_on_an_extended_curve_in": "HSE06, DD-r²SCAN, HISS and r²SCAN", "Marcus's_barrier_eV": {"HSE06": 0.25, "DD-r²SCAN": 0.47, "HISS": 0.4, "r²SCAN": 0.07}, "emitted_light_eV": {"HSE06": 0.93, "DD-r²SCAN": 1.29, "HISS": 1.25}, "its_width_at_0_K_eV": {"HSE06": 0.37, "DD-r²SCAN": 0.38, "HISS": 0.41}, "absorbed_light_that_frees_the_carrier_eV": {"DD-r²SCAN": 3.02, "HISS": 3.11}, "doubts_on_the_cross_section": "With the coupling at Ag_Zn–Li_Zn(-2) instead, HSE06 gives 1.3e-17 cm². An attractive centre often captures much faster through its hydrogen-like states.", "direct_multiphonon_cross_section_at_300_K_cm²": {"HSE06": 7.2e-19, "DD-r²SCAN": 3.3e-22, "HISS": 3e-21}, "its_range_among_the_hybrids_in_decades": 3.3, "in_HSE06": {"coupling_eV_per_u½Å": 0.0012, "coupling_taken_at": "Ag_Zn–Li_Zn(-1)", "Sommerfeld_factor_at_300_K": 30.0, "coefficient_at_300_K_cm³_per_s": 6.4e-12, "cross_section_cm²": {"150 K": 1.5e-19, "450 K": 2.7e-18}, "its_activation_energy_near_300_K_eV": 0.08}}, "agreement_between_methods": {"the_level_lies": {"in the gap's upper half": "HSE06, DD-r²SCAN, HISS and r²SCAN"}, "the_lower_barrier_on_the_curves_is": {"the electron's": "HSE06, DD-r²SCAN and HISS", "neither, within 0.05 eV or both too high": "r²SCAN"}, "the_electron's_capture_is": {"not inverted": "HSE06 and r²SCAN", "inverted": "DD-r²SCAN and HISS"}, "the_hole's_capture_is": {"inverted": "HSE06, DD-r²SCAN, HISS and r²SCAN"}, "range_of_λ_among_the_hybrids_as_percent_of_its_mean": 12}, "atoms_in_HSE06": {"orbital_that_takes_the_carrier": "By Löwdin's projections at x = 0.5 and one k-point, which can make like atoms differ, it has 38% on O4 (mostly p), 37% on Ag1 (mostly d) and 6% on O6 (mostly p), and 1% on the half of the atoms that is furthest from the defect.", "bonds_and_near_distances_that_change_most_Å_from_-1_to_-2": ["O4–Ag1 2.062 → 2.225", "O4–Li1 2.019 → 1.891", "O6–Ag1 2.215 → 2.338", "O7–Ag1 2.224 → 2.335", "Zn1–O8 2.005 → 2.098", "O5–Ag1 2.200 → 2.292"], "columns": "atom | place at x = 0, in Å from the defect's middle | move to x = 1, in Å | moments at x = 0 and 1, in μB | Bader charges likewise", "nearest_atoms": ["Ag1 | 0.00 0.93 -1.29 | -0.01 -0.01 0.20 | 0.42 0.00 | 0.88 0.55", "Li1 | 0.00 -0.93 1.29 | 0.00 0.02 0.06 | 0.00 0.00 | 0.89 0.89", "O1 | 1.62 -1.81 0.64 | 0.00 -0.01 0.01 | 0.00 0.00 | -1.34 -1.34", "O2 | -1.62 -1.81 0.64 | 0.00 -0.01 0.01 | 0.00 0.00 | -1.34 -1.34", "O3 | 0.00 -0.87 3.24 | 0.00 -0.06 0.08 | 0.01 0.00 | -1.34 -1.34", "O4 | 0.00 1.02 0.77 | 0.00 -0.05 0.36 | 0.36 0.00 | -1.09 -1.31", "O5 | 0.00 -1.13 -2.06 | 0.00 -0.01 -0.04 | 0.03 0.00 | -1.27 -1.28", "O6 | 1.79 2.03 -1.99 | 0.01 0.02 -0.06 | 0.06 0.00 | -1.26 -1.29", "O7 | -1.79 2.03 -2.00 | -0.01 0.02 -0.06 | 0.05 0.00 | -1.27 -1.29", "Zn1 | 0.00 0.97 3.83 | 0.00 0.00 -0.14 | 0.00 0.00 | 1.30 1.32", "O8 | 0.00 1.01 5.83 | 0.00 0.00 -0.05 | 0.00 0.00 | -1.31 -1.31"]}, "curves_in_HSE06": {"columns": "x | Q in u½Å | the cell's energy in eV above its own minimum, of Ag_Zn–Li_Zn(-1) | of Ag_Zn–Li_Zn(-2). Brackets mark a point that the curve leaves out, as one charge's electrons are changing their state there or before it, and a dash one that wasn't obtained.", "points": ["-1.74 | -5.82 | 2.615 | (5.040)", "-1.30 | -4.36 | 1.414 | (3.642)", "-0.88 | -2.94 | 0.617 | 2.421", "-0.45 | -1.52 | 0.157 | 1.410", "0.00 | 0.00 | 0.000 | 0.641", "0.25 | 0.84 | 0.043 | 0.352", "0.50 | 1.67 | 0.166 | 0.153", "0.75 | 2.51 | 0.358 | 0.037", "1.00 | 3.34 | 0.605 | 0.000", "1.48 | 4.95 | (1.134) | 0.136", "2.00 | 6.70 | – | 0.641", "2.43 | 8.11 | – | 1.525", "2.73 | 9.14 | – | 2.749"]}, "repeats": {"HSE06_in_72_sites_at_one_k_point": {"level_above_valence_band_eV": 1.78, "distance_u½Å": 3.07, "relaxation_energies_eV": [0.79, 0.83], "barriers_eV": {"electron": 0.0}, "sum_of_that_cell's_own_two_relaxation_energies_at_those_structures_eV": {"HSE06 in our DFT code": 1.1, "HSE06 in VASP 6.6.1, at 600 eV": 1.094}}}, "host_crystal": {"primitive_cell_Å": ["3.2354 0.0000 0.0000", "-1.6177 2.8020 0.0000", "0.0000 0.0000 5.2115"], "supercell_matrix": [[2, 4, -1], [1, -3, -1], [-4, -3, -1]], "nearest_image_Å": 12.4, "means_over_directions_in_r²SCAN": {"optical_permittivity": 4.36, "static_permittivity": 9.08, "mean_longitudinal_optical_phonon_meV": 70}, "masses_of_one_band_and_valley_in_HSE06": {"electron": {"density_of_states": 0.25, "harmonic_mean": 0.25}, "hole": {"density_of_states": 1.7, "harmonic_mean": 0.7}}}, "notes_on_the_results": {"notes_with_values_in_HSE06_unless_they_name_another_method": ["In the search for starts this pair at -2 lay above its separated parts at every Fermi level, so there it isn't bound, and would last only while they can't move.", "In r²SCAN an atom ended over 0.25 Å from its start, so the values are for another structure than HSE06's."]}, "run_times": ["HSE06 relaxation and search for lower electronic states in our DFT code, 3 runs (140 atoms): 27 to 40 s each on one H100.", "HSE06 in our DFT code: both charges' relaxations, the points of both curves, and the searches for lower electronic states, 2 runs (72 to 140 atoms): 81 to 170 s each on one H100.", "HSE06 relaxation of the perfect supercell, and band edges in the primitive cell, in our DFT code, 2 runs (72 to 140 atoms): 13 to 16 s each on one H200.", "HSE06 electron–phonon couplings with the band edges in our DFT code (140 atoms): 132 s on one H100.", "DD-r²SCAN in our DFT code: both charges' relaxations, the points of both curves, and the searches for lower electronic states (140 atoms): 232 s on one H100.", "DD-r²SCAN relaxation of the perfect supercell, and band edges in the primitive cell, in our DFT code (140 atoms): 17 s on one H200.", "HISS in our DFT code: both charges' relaxations, the points of both curves, and the searches for lower electronic states (140 atoms): 257 s on one H100.", "HISS relaxation of the perfect supercell, and band edges in the primitive cell, in our DFT code (140 atoms): 26 s on one H200.", "r²SCAN in our DFT code: both charges' relaxations, the points of both curves, and the searches for lower electronic states (140 atoms): 744 s on 32 vCPUs (AMD EPYC 9755).", "r²SCAN relaxation of the perfect supercell, and band edges in the primitive cell, in our DFT code (140 atoms): 12 s on 32 vCPUs (AMD EPYC)."]}